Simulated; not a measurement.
{"formula": "YFeNi", "space_group": "Imma", "property": "orbital make-up of the electronic states", "method": {"name": "r²SCAN, with Löwdin's projections of the states", "program": "our DFT code", "known_error": "In our tests on 61 crystals, our DFT code and VASP agreed within 0.05 eV on a centre and 1 point on a share nine times in ten, but another choice of orbitals often changes a share by 10 to 60% of itself, and typically moves a centre by 0.1 eV, or by 0.3 for an early metal's d and 0.7 for a metal's p."}, "notes": ["Our DFT code projects the states on free atoms' orbitals, made orthogonal by Löwdin's method, and our own script averages over energy, so counts and shares are approximate.", "A shell's centre is the mean energy of the middle 80% of its filled states, over all its element's atoms, and its marks are the means around their 10% and 90% points. Its count includes its share of the bonds, so a formally empty shell has one too.", "Energies are from the Fermi level, and states are counted down to −12 eV, or −17 for Y 4d. A shell may have gaps between its marks, so its centre is a mean and needn't be a level. Weight in a distant band can pull a mark far out, and the centre too.", "Densities of states are of both spins, and are converged to about 5%, except beside narrow peaks and in dips. Those at the Fermi level are averaged over about 0.1 eV, so beside a steep edge they take in its tail.", "The rest of the states lies in shells that aren't named, such as most elements' outer s, or in no orbital, as between the atoms. Most metals' empty p shells aren't projected on, so their neighbours' counts and shares take in part of that weight.", "The d shell of Y is wide enough to take in part of the neighbours' states, so its weight in the filled states and at the Fermi level can be too high.", "The remaining notes are on the crystal's structure and ground state.", "r²SCAN puts the magnetic metals Cr, Fe and Co too low in energy beside many of their compounds, so one that has been made can seem unstable, most of all where that element is among its competing phases.", "r²SCAN can give a metal moments that are too large, or that the real one lacks, and can choose the wrong order."], "structure": {"cell": {"a": 4.973, "b": 5.295, "c": 7.33}, "sites": [["Y", "4e", 0, 0.25, 0.6219], ["Fe", "4c", 0.25, 0.25, 0.25], ["Ni", "4a", 0, 0, 0]], "relaxed_in": "r²SCAN", "starting_structure": "a calculated one from the Alexandria database"}, "values": {"filled_shells": {"Y 4d": {"electrons_per_atom": 2.4, "centre_eV": -2.4, "lower_mark_eV": -4.5, "upper_mark_eV": -0.6}, "Fe 3d": {"electrons_per_atom": 6.7, "centre_eV": -2.72, "lower_mark_eV": -4.2, "upper_mark_eV": -0.8}, "Ni 3d": {"electrons_per_atom": 8.8, "centre_eV": -2.31, "lower_mark_eV": -3.4, "upper_mark_eV": -1.4}}, "states_at_the_fermi_level_per_eV_per_atom": 0.73, "mean_states_per_eV_per_atom_in_ranges_from_the_fermi_level": {"−1.5 to 0 eV": 0.88, "−0.3 to 0 eV": 0.61, "0 to 0.3 eV": 0.92, "0 to 1.5 eV": 0.95}, "shares_at_the_fermi_level_percent": {"Fe 3d": 37, "Y 4d": 26, "Ni 3d": 18, "the rest": 19}, "states_at_the_fermi_level_per_eV_per_atom_of_its_element": {"Y 4d": 0.58, "Fe 3d": 0.81, "Ni 3d": 0.38}}, "ground_state": {"method": "r²SCAN", "program": "our DFT code", "energy_above_hull_meV_per_atom": 99, "magnetic_order": "ferromagnetic"}, "notes_on_the_results": {"notes": ["Within 1.5 eV of the Fermi level the density of states, per eV and atom and averaged over about 0.1 eV, is highest (1.45) at −1.35 eV. Within 1.5 eV of the Fermi level it is lowest (0.55) at −0.25 eV."]}, "run_times": {"this_property": ["Our DFT code, r²SCAN single point with density of states (6 atoms, 10×10×10 k-mesh, 18×18×18 k-mesh for the density of states, spin-polarised): 88 s on 16 vCPUs (Intel Xeon)."]}}